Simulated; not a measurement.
{"formula": "BaTa4O11", "space_group": "R32", "property": "relaxed structure and formation energy", "method": {"name": "r²SCAN", "program": "dft", "known_error": "On oxides and halides in our tests, it missed measured formation enthalpies by 0.07 eV per atom and volumes by 1% on average. Its competing phases and elements may have used one too. Put on one zero, their energies agreed within 0.13 meV per atom in nine of ten, but about one magnetic run in fifty ended in another state."}, "notes": ["A learned potential took the relaxation's first steps, and DFT finished it. No distortion of lower symmetry was looked for, except any that an order of spins or orbitals brings, so the crystal may be unstable against one.", "The values with spin–orbit coupling rest on a further run, with no atom moved. All the others leave it out.", "The hull is built from a list of measured and predicted phases of these elements, in the same method. Most of those were relaxed by a learned potential and then loosely by DFT, which in a few left the potential's cell as it was.", "In our tests the cohesive energies of 22 transition metals missed by 0.4 eV per atom on average, and a compound carries its elements' errors in proportion.", "A label such as Ta1 counts that element's sites, in the structure's order.", "The formation energy is relative to bcc Ba, bcc Ta and O₂ molecules.", "In a wide-gap oxide of Ti, V, Nb, Ta, Mo or W, the gap in r²SCAN is typically 0 to 15% below the measured edge of absorption, by our tests.", "With spin–orbit coupling a gap in r²SCAN is usually too narrow, so it needn't be nearer the real one than the gap without."], "structure": {"cell": {"a": 6.284, "c": 36.979}, "sites": [["Ba", "6c", 0, 0, 0.0771], ["Ta", "6c", 0, 0, 0.2493], ["Ta", "9d", 0.6266, 0, 0], ["Ta", "9e", 0.3565, 0, 0.5], ["O", "6c", 0, 0, 0.1556], ["O", "6c", 0, 0, 0.3431], ["O", "9d", 0.2467, 0, 0], ["O", "9e", 0.7564, 0, 0.5], ["O", "18f", 0.034, 0.7648, 0.2816], ["O", "18f", 0.043, 0.2718, 0.7819]], "relaxed_in": "r²SCAN", "before_relaxation": {"source": "a guess, made by putting other elements into another crystal's structure, and relaxing or resizing it with learned potentials", "space_group": "R32", "cell": {"a": 6.287, "c": 36.977}, "sites": [["Ba", "6c", 0, 0, 0.077], ["Ta", "6c", 0, 0, 0.2493], ["Ta", "9d", 0.6275, 0, 0], ["Ta", "9e", 0.3557, 0, 0.5], ["O", "6c", 0, 0, 0.1557], ["O", "6c", 0, 0, 0.3429], ["O", "9d", 0.2459, 0, 0], ["O", "9e", 0.7577, 0, 0.5], ["O", "18f", 0.0332, 0.7643, 0.2816], ["O", "18f", 0.0432, 0.2716, 0.782]]}}, "values": {"formation_energy_eV_per_atom": -3.197, "energy_above_hull_meV_per_atom": 2, "cohesive_energy_eV_per_atom": 7.27, "band_gap_eV": 3.8, "gap_is_direct": false, "least_direct_gap_eV": 3.96, "density_g_per_cm3": 8.17, "volume_Å3_per_atom": 13.17, "magnetic_order": "none", "formation_energy_with_spin_orbit_eV_per_atom": -3.193, "band_gap_with_spin_orbit_eV": 3.67, "least_direct_gap_with_spin_orbit_eV": 3.88, "dimensions_of_bonding": 3, "is_polar": false, "nearest_neighbours_Å": {"Ta–O": 1.95, "Ba–O": 2.64}, "neighbours": {"Ba": "10 O at 2.64 to 3.24 Å", "Ta1": "6 O (3 at 1.97 and 3 at 1.99 Å) [TaO₆ octahedron]", "Ta2 and Ta3": "7 O (6 at 1.95 to 2.07 and 1 at 2.39 to 2.51 Å) [distorted TaO₇ pentagonal bipyramid]", "O1": "3 Ta at 2.07 Å and 1 Ba at 2.91 Å", "O2": "3 Ta at 2.01 Å", "O3": "3 Ta (2 at 2.07 and 1 at 2.39 Å, the nearest two 159° apart) and 2 Ba at 3.24 Å", "O4": "3 Ta (2 at 1.98 and 1 at 2.51 Å, the nearest two 156° apart)", "O5 and O6": "2 Ta at 1.95 to 1.99 Å (138° apart) and 1 Ba at 2.64 to 2.70 Å"}, "shortest_distances_of_other_pairs_Å": {"Ta–Ta": 3.43, "Ba–Ta": 3.64}, "lowest_mixture_of_other_formulas": [{"formula": "BaTa2O6", "space_group": "Pbam", "share_of_atoms": 0.562, "formation_energy_eV_per_atom": -3.283, "structure_is_by_analogy": true}, {"formula": "Ta2O5", "space_group": "C2/c", "share_of_atoms": 0.438, "formation_energy_eV_per_atom": -3.09, "structure_is_by_analogy": true}], "energy_above_that_mixture_meV_per_atom": 2}, "notes_on_the_results": {"notes": ["Another structure of this formula, one from the Materials Project in space group P6_322, lies 11 meV per atom above the crystal.", "The relaxed crystal is itself among the listed phases, one built by analogy with a form of PbTa₄O₁₁.", "No moments survive from a start with parallel spins.", "The band gap is indirect, from Γ to the zone-boundary point k = (0, 0.5, 1). The least direct gap lies at a point near k = (0, 0.29, 0.3). Here k is in the reciprocal axes of the conventional cell."]}, "run_times": {"relaxation_and_ground_state": ["The learned potential PET-MAD, first guess at the structure, which DFT may not use (32 atoms): 13 s on 4 vCPUs (AMD EPYC).", "r²SCAN single point, 2 runs (32 atoms): 12 s (16 k-points) and 30 s (32 k-points, spin-polarised) on 4 vCPUs (AMD EPYC).", "r²SCAN single point (32 atoms, 100 k-points): 12 s on 16 vCPUs (AMD EPYC).", "r²SCAN relaxation (32 atoms, 32 k-points, 6 steps): 17 s on 16 vCPUs (AMD EPYC).", "r²SCAN single point with band energies, 2 runs (32 atoms, 32 k-points): 17 s (bands at 39 k-points) and 18 s (bands at 30 k-points) on 16 vCPUs (AMD EPYC).", "r²SCAN+SOC single point with band energies, 2 runs (32 atoms, 16 k-points): 24 s (bands at 10 k-points) and 25 s (with a search for the band edges over many further k-points) on 16 vCPUs (AMD EPYC).", "Together these used 34 vCPU-minutes."]}}